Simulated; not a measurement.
{"formula": "LuWO4Cl", "space_group": "P-1", "property": "lattice thermal conductivity", "of": {"temperature_K": 600}, "method": {"name": "the phonons' Boltzmann equation with three-phonon, four-phonon and isotope scattering, and wave-like tunnelling between branches, on forces from r²SCAN", "program": "The DFT code, phono3py 4.13 and FourPhonon 1.3, with our own scripts for the force constants", "known_error": "In our test of r²SCAN near 300 K on 7 crystals with such strongly damped phonons, it was typically a factor of 1.4 from the measured value, and mostly too low."}, "notes": ["The crystal is taken as perfectly ordered, and any mixing of its elements on one kind of site, as in a solid solution, would usually lower the conductivity, and greatly if their masses differ widely.", "The conductivity is a mean over directions, for the perfect lattice as it is at 0 K, whether or not that survives to this temperature.", "The force constants were fitted to the forces in 142 randomly displaced supercells, with Born charges found by perturbation theory with r²SCAN.", "The strongest bonds set the cubic forces' share, which says little of a loosely held atom.", "The carriers' medians are weighted by the heat that each mode carries, and that of the free path needn't be the product of the other two. These medians follow whichever modes still carry the heat, so more scattering can raise them.", "Branches are counted from the lowest at each wavevector.", "The phonons' mesh has 567 wavevectors, and a listed mode's share of the heat is that of all its equivalent wavevectors together. The modes nearest Γ also stand for the longer waves that the mesh misses, so their shares, and those of the lowest frequencies, depend on the mesh. The four-phonon rates are sampled at random, so the lifetime and share of a mode that is scattered mostly that way can be far off.", "Tunnelling between branches is in the conductivity, and is left out of the shares of the heat and of the medians.", "Wavevectors q are in the reciprocal axes of the conventional cell.", "The values leave out spin–orbit coupling.", "The remaining notes are on the crystal's structure and ground state.", "In a wide-gap oxide of Ti, V, Nb, Ta, Mo or W, the gap in r²SCAN is typically 0 to 15% below the measured edge of absorption, by our tests."], "caution": "Some of these results are doubtful; see the notes after them.", "values": {"conductivity_W_per_m_K": 1.5, "conductivity_by_axis_W_per_m_K": {"a": 1.4, "b": 1.6, "c": 1.4}, "principal_conductivities_W_per_m_K": [1.4, 1.4, 1.7], "isotopically_pure_conductivity_W_per_m_K": 1.5, "conductivity_in_100_nm_grains_W_per_m_K": 1.3, "conductivity_by_axis_within_one_100_nm_grain_W_per_m_K": {"a": 1.2, "b": 1.4, "c": 1.3}, "frequency_below_which_heat_is_carried_in_100_nm_grains_cm-1": {"50%": 48, "90%": 304}, "percent_of_heat_by_the_lowest_three_branches_in_100_nm_grains": 69, "lattice_thermal_diffusivity_mm2_per_s": 0.65, "isochoric_heat_capacity_MJ_per_m3_K": 2.27, "heat_carriers": {"median_free_path_nm": 10, "median_speed_km_per_s": 2.2, "median_lifetime_ps": 4.0, "percent_of_heat_capacity_that_carries_half_the_heat": 0.99}, "frequency_below_which_heat_is_carried_cm-1": {"50%": 42, "90%": 270}, "percent_of_heat_by_frequency_cm-1": {"0 to 100": 78, "100 to 200": 9, "200 to 300": 4, "300 to 400": 2, "400 to 500": 0, "500 to 600": 0, "600 to 700": 0, "700 to 800": 1, "over 800": 5}, "percent_of_heat_by_branch": {"1": 26, "2": 30, "3": 18, "4": 2, "5": 1, "6": 1, "7 to 42": 23}, "modes_that_carry_the_most_heat": [{"branch": 3, "at": "q = (0, 1/9, 0)", "equivalent_wavevectors": 2, "frequency_cm-1": 29, "speed_km_per_s": 4.6, "lifetime_ps": 12, "percent_of_heat": 2.3}, {"branch": 2, "at": "q = (0, 1/9, 0)", "equivalent_wavevectors": 2, "frequency_cm-1": 16, "speed_km_per_s": 3.2, "lifetime_ps": 24, "percent_of_heat": 2.2}, {"branch": 2, "at": "q = (0, 0, 1/7)", "equivalent_wavevectors": 2, "frequency_cm-1": 18, "speed_km_per_s": 2.4, "lifetime_ps": 31, "percent_of_heat": 1.9}, {"branch": 2, "at": "q = (1/9, 0, 0)", "equivalent_wavevectors": 2, "frequency_cm-1": 19, "speed_km_per_s": 2.9, "lifetime_ps": 19, "percent_of_heat": 1.6}, {"branch": 3, "at": "q = (1/9, 0, 0)", "equivalent_wavevectors": 2, "frequency_cm-1": 27, "speed_km_per_s": 3.9, "lifetime_ps": 10, "percent_of_heat": 1.5}, {"branch": 1, "at": "q = (0, 1/9, 0)", "equivalent_wavevectors": 2, "frequency_cm-1": 13, "speed_km_per_s": 2.2, "lifetime_ps": 34, "percent_of_heat": 1.5}, {"branch": 1, "at": "q = (0, 0, 1/7)", "equivalent_wavevectors": 2, "frequency_cm-1": 13, "speed_km_per_s": 2.0, "lifetime_ps": 32, "percent_of_heat": 1.4}, {"branch": 3, "at": "q = (1/9, 1/9, 0)", "equivalent_wavevectors": 2, "frequency_cm-1": 36, "speed_km_per_s": 4.5, "lifetime_ps": 6.6, "percent_of_heat": 1.3}], "heat_capacity_weighted_anharmonic_linewidth_percent_of_frequency": 5.9, "cubic_forces_at_classical_thermal_displacements_percent_of_harmonic": 20, "four_phonon_percent_of_heat_carrying_phonons_scattering": 22, "tunnelling_percent_of_conductivity": 25}, "structure": {"cell": {"a": 5.891, "b": 6.51, "c": 6.862, "alpha": 73.56, "beta": 76.96, "gamma": 70.64}, "sites": [["Lu", "2i", 0.2422, 0.2008, 0.3679], ["W", "2i", 0.3814, 0.3561, 0.7644], ["O", "2i", 0.0909, 0.5218, 0.701], ["O", "2i", 0.3594, 0.252, 0.0319], ["O", "2i", 0.4182, 0.4749, 0.3116], ["O", "2i", 0.4746, 0.1294, 0.6313], ["Cl", "2i", -0.0015, 0.0329, 0.7293]], "relaxed_in": "r²SCAN", "starting_structure": "a calculated one from the Materials Project"}, "ground_state": {"method": "r²SCAN", "program": "dft", "energy_above_hull_meV_per_atom": 0, "magnetic_order": "none"}, "notes_on_the_results": {"notes": ["The direction of the lowest principal value lies 39° from the normal to b and c.", "The conductivity would be 24% higher without four-phonon scattering, and 1% lower in the relaxation-time approximation.", "Our own correction for the longest sound waves, which phono3py's mesh samples poorly, gives 10% of the conductivity.", "The grains' walls are taken to scatter every phonon. The conductivity in grains includes 0.38 W/(m K) of tunnelling, which was calculated again with the walls' scattering added to the modes' widths. The values by axis within one grain include tunnelling.", "Tunnelling isn't calculated again for the mean values without four-phonon scattering and with one isotope of each element, but is held at 0.37 W/(m K).", "By the fitted force constants, the lowest optical mode at Γ is 62 cm⁻¹, with 43% of its kinetic energy on Cl, 27% on Lu, 19% on O and 12% on W; and the lowest mode of the waves that double the cell, at q = (0, 0, 1/2), is 39 cm⁻¹, with 41% of its kinetic energy on Lu, 35% on W, 12% on Cl and 12% on O. Under 40 cm⁻¹ the fit can be off by tens of cm⁻¹, and can hide a weak instability. A mode can be low because its atoms are heavy, so these shares needn't show which atom is held most loosely.", "At 600 K its phonons are strongly damped. Heat then also shifts their frequencies, which is left out, and can change the value by a third or more.", "A separate calculation of its harmonic spectrum, by frozen waves, found no imaginary mode at its own wavevectors."]}, "run_times": {"this_property": ["Drawing of randomly displaced supercells: 3 s on 4 vCPUs (Intel Xeon).", "r²SCAN single point, 68 runs: from 15 s (56 atoms, 2 k-points) to 28 s (56 atoms, 4 k-points) on 4 vCPUs (AMD EPYC), summing to 25 min.", "r²SCAN single point, 78 runs: from 9 s (70 atoms, 4 k-points) to 28 s (70 atoms, 12 k-points) on 16 vCPUs (AMD EPYC), summing to 19 min.", "r²SCAN DFPT permittivity and Born charges with their ground state (14 atoms, 48 k-points, further k-points of its own for the field's response): 19 s on 16 vCPUs (AMD EPYC).", "phono3py and FourPhonon, phonon Boltzmann transport with three-phonon scattering and randomly sampled four-phonon processes, after a fit of force constants to given forces (14 atoms, 567 three-phonon q-points): 14 min on 16 vCPUs (Intel Xeon).", "Together these used 10 vCPU-hours."]}}